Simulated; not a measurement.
{"reaction": "GeMe3(hmds) → GeMe3 + hmds", "what": "Loss of hmds from (bis(trimethylsilyl)amino)trimethylgermane as a radical, in the gas", "ligands": {"Me": "methyl", "hmds": "bis(trimethylsilyl)amido"}, "about": "Each species is calculated as one uncharged molecule in vacuum, in its lowest form found, whatever its form in a real solid, liquid or vapour. Molecules are chosen to fill series, and some have never been made.", "series": ["Loss of hmds from MMe3(hmds) as a radical, in the gas", "Loss of X from GeMe3X as a radical, in the gas", "Loss of hmds from Ge(hmds)Z3 as a radical, in the gas"], "method": {"program": "The DFT code, in Gaussian basis sets, with all electrons and scalar relativity (X2C).", "structures": "Shapes, conformers and spins were searched with the learned potential OrbMol-v2. The lowest few of each spin were then relaxed in PBE0-D3(BJ), which also gave the harmonic vibrations. That used x2c-TZVPPall on C and H, and the energies' basis on other atoms.", "energies": "Single points on those structures, each with a search for lower electronic states, in x2c-TZVPPall (quadruple zeta from K on) with added diffuse functions, and with no counterpoise correction. Open shells are unrestricted, and so is a singlet where that lowers it. Each species has the spin that is lowest in ωB97M-V, which is the main method. ωB97M(2) is a double hybrid.", "CCSD(T)": "On restricted Hartree–Fock orbitals, in x2c-TZVPPall, plus MP2's change on going to x2c-QZVPPall with added diffuse functions. Hf to Hg instead have cc-pwCVTZ-PP and cc-pwCVQZ-PP, with core potentials. The valence is correlated, with any shells just under it, and the rest is frozen. It isn't extrapolated to a complete basis.", "thermal_terms": "An ideal gas at 1 bar, of rigid rotors with PBE0-D3(BJ)'s unscaled harmonic vibrations. The entropy of modes under about 100 cm⁻¹ is damped by Grimme's formula. Only one conformer counts, so entropies and free energies of floppy molecules are rough. All the methods share these terms, and the spin–orbit shift.", "charges_and_bond_orders": "Intrinsic charges and spin populations come from the DFT code's own form of intrinsic atomic orbitals, and bond orders are Wiberg–Mayer indices in similar orbitals.", "spin_orbit_coupling": "Only degenerate radicals' first-order lowering is counted, from their PBE0 orbitals, or for a free atom from the DFT code's built-in PBE atom."}, "check_against_measurements": "This reaction counts as unchecked, as the check had too few cases like it. On 36 measured main-group bond enthalpies (nearly all to H, halogens or alkyls, and none of them to Ga or In), ωB97M-V is off by a mean of 10 kJ/mol (3.1%), and passes the marks that were set beforehand.", "check_of_the_search": "Of 139 random reactions that were searched again, with 2.5 times the effort and other random starts, 0 of 263 species and 2 of 32 saddles came out over 4 kJ/mol lower. The largest fall in a barrier was 41 kJ/mol (13%). The reaction enthalpies moved by a mean of 0.1 kJ/mol (0.04%). That leaves out 1 whose repeat hadn't ended.", "products_less_reactants": {"enthalpy_at_298_K_kJ_per_mol": {"ωB97M-V": 381.8, "PBE0-D3(BJ)": 366.2, "r²SCAN-D4": 348.4, "ωB97M(2)": 390.2, "CCSD(T)": 391.5}, "agreement": "The 5 values agree on its sign. They span 43 kJ/mol, or 11% of ωB97M-V's.", "its_parts_kJ_per_mol": {"ωB97M-V electronic energy": 394.0, "spin–orbit shift": 0.0, "PBE0-D3(BJ) zero-point energy": -16.1, "heating to 298 K": 3.8}, "PBE0-D3(BJ)_entropy_at_298_K_J_per_mol_K": 226, "ωB97M-V_Gibbs_energy_at_1_bar_kJ_per_mol": {"298 K": 314, "500 K": 268, "700 K": 223}, "D3(BJ)_dispersion's_part_of_PBE0's_value_kJ_per_mol": 37.6}, "the_broken_bond_in_PBE0-D3(BJ)": {"ligand": "hmds", "distances_Å": {"Ge–N": 1.87}, "bond_order": 0.82, "relaxed_force_constant_N_per_m": 283, "ligand's_intrinsic_charge_e": -0.35, "ligand's_Bader_charge_e": -0.57, "electronic_energy_to_part_the_unrelaxed_fragments_kJ_per_mol": 401, "their_relaxation_afterwards_kJ_per_mol": {"the rest": -4, "the ligand": -20}}, "ceilings_on_the_rate": {"method": "A rough ceiling, as no path was searched: the equilibrium constant, times the rate at which the two products would rejoin if every collision of hard spheres 5 Å across did so, and at most kT/h. A barrier to rejoining, a change of spin or the need to line up makes the real rate lower, perhaps by powers of ten. It's the forward rate alone, in the high-pressure limit, so a small molecule at a reactor's pressure can be far slower, and a surface far faster. The rates aren't checked against measurements, and an error of 10 kJ/mol changes one 8-fold at 300 °C. The methods share their entropies, whose error can be tenfold too, and isn't in the spread.", "200 °C": {"log10_of_the_rate_per_s": {"ωB97M-V": -20.6, "PBE0-D3(BJ)": -18.9, "r²SCAN-D4": -16.9, "ωB97M(2)": -21.5, "CCSD(T)": -21.7}, "spread_across_methods_in_powers_of_ten": 4.8, "in_ωB97M-V": {"set_by": "the products' parting", "ΔH_kJ_per_mol": 381, "log10_of_the_prefactor_of_exp(−ΔH/RT)_per_s": 21.4}}, "300 °C": {"log10_of_the_rate_per_s": {"ωB97M-V": -13.3, "PBE0-D3(BJ)": -11.9, "r²SCAN-D4": -10.3, "ωB97M(2)": -14.1, "CCSD(T)": -14.2}, "spread_across_methods_in_powers_of_ten": 3.9, "in_ωB97M-V": {"set_by": "the products' parting", "ΔH_kJ_per_mol": 379, "log10_of_the_prefactor_of_exp(−ΔH/RT)_per_s": 21.3}}, "400 °C": {"log10_of_the_rate_per_s": {"ωB97M-V": -8.2, "PBE0-D3(BJ)": -7.0, "r²SCAN-D4": -5.6, "ωB97M(2)": -8.8, "CCSD(T)": -8.9}, "spread_across_methods_in_powers_of_ten": 3.3, "in_ωB97M-V": {"set_by": "the products' parting", "ΔH_kJ_per_mol": 378, "log10_of_the_prefactor_of_exp(−ΔH/RT)_per_s": 21.2}}}, "species": [{"species": "GeMe3(hmds)", "name": "(bis(trimethylsilyl)amino)trimethylgermane", "formula": "C9H27GeNSi2", "spin": "singlet", "starts_relaxed": {"by the learned potential": 32, "by DFT, until clearly higher": 2}, "in_PBE0-D3(BJ)": {"bonds_to_the_centre": [{"ligand": "Me", "count": 3, "distances_Å": {"Ge–C": 1.951}, "bond_order": 0.9, "relaxed_force_constant_N_per_m": 253, "ligand's_intrinsic_charge_e": -0.24}, {"ligand": "hmds", "count": 1, "distances_Å": {"Ge–N": 1.87}, "bond_order": 0.82, "relaxed_force_constant_N_per_m": 283, "ligand's_intrinsic_charge_e": -0.35}], "angles_degrees": {"C–Ge–C": [105, 107, 112], "C–Ge–N": [109, 111, 112]}, "centre's_charge_e": {"intrinsic": 1.1, "Bader": 1.75}, "dipole_moment_D": 0.72, "highest_filled_level_eV": -6.62, "orbital_gap_eV": 6.29, "zero_point_energy_kJ_per_mol": 893.6, "entropy_at_298_K_J_per_mol_K": 657, "strongest_harmonic_infrared_bands_[cm⁻¹,km/mol]": [[836, 239], [859, 161], [912, 330], [961, 554], [1277, 144]], "atoms_Å": "Ge 0.000 0.000 0.000; C 1.830 0.674 -0.057; H 1.965 1.445 0.702; H 2.510 -0.150 0.164; H 2.089 1.088 -1.029; C -0.579 -0.719 -1.720; H -0.629 0.052 -2.487; H -1.571 -1.158 -1.609; H 0.111 -1.496 -2.052; C 0.040 -1.483 1.268; H 0.506 -1.181 2.205; H -0.939 -1.910 1.477; H 0.660 -2.258 0.812; C -1.415 4.349 0.445; Si -1.349 2.741 -0.518; C 0.117 2.942 -1.675; C -2.870 2.587 -1.609; N -1.186 1.350 0.521; Si -2.421 0.954 1.685; C -3.522 -0.423 1.036; C -3.552 2.404 2.059; C -1.699 0.472 3.349; H -0.652 4.360 1.227; H -2.380 4.540 0.911; H -1.205 5.179 -0.235; H -0.113 3.785 -2.333; H 1.033 3.189 -1.135; H 0.315 2.080 -2.311; H -2.987 3.470 -2.243; H -2.779 1.715 -2.262; H -3.788 2.469 -1.031; H -4.271 -0.708 1.780; H -4.051 -0.085 0.141; H -2.965 -1.322 0.767; H -4.028 2.842 1.182; H -4.346 2.028 2.710; H -3.032 3.196 2.600; H -1.287 -0.535 3.377; H -2.486 0.527 4.107; H -0.911 1.171 3.638"}}, {"species": "GeMe3", "name": "trimethylgermanium", "formula": "C3H9Ge", "spin": "doublet", "⟨S²⟩_in_ωB97M-V": 0.751, "starts_relaxed": {"by the learned potential": 16, "by DFT, until clearly higher": 1}, "in_PBE0-D3(BJ)": {"bonds_to_the_centre": [{"ligand": "Me", "count": 3, "distances_Å": {"Ge–C": 1.962}, "bond_order": 0.94, "relaxed_force_constant_N_per_m": 238, "ligand's_intrinsic_charge_e": -0.24}], "angles_degrees": {"C–Ge–C": [110]}, "centre's_charge_e": {"intrinsic": 0.71, "Bader": 1.12}, "centre's_intrinsic_spin_population": 0.85, "dipole_moment_D": 0.63, "highest_filled_level_eV": -5.24, "orbital_gap_eV": 3.33, "zero_point_energy_kJ_per_mol": 285.1, "entropy_at_298_K_J_per_mol_K": 354, "strongest_harmonic_infrared_bands_[cm⁻¹,km/mol]": [[592, 64], [840, 120], [3043, 33], [3132, 24], [3158, 20]], "atoms_Å": "Ge 0.000 0.000 0.000; C 1.305 0.403 -1.408; H 0.815 0.469 -2.379; H 1.784 1.363 -1.193; H 2.074 -0.368 -1.454; C -1.364 1.409 0.058; H -0.885 2.368 0.274; H -2.096 1.201 0.838; H -1.881 1.484 -0.898; C 0.912 -0.106 1.733; H 1.391 0.853 1.950; H 1.676 -0.882 1.718; H 0.201 -0.328 2.529"}}, {"species": "hmds", "name": "bis(trimethylsilyl)aminyl radical", "formula": "C6H18NSi2", "smiles": "C[Si](C)(C)[N][Si](C)(C)C", "spin": "doublet", "⟨S²⟩_in_ωB97M-V": 0.754}], "run_times": ["search over shapes, conformers and spins, with the learned potential OrbMol-v2, 3 runs (13 to 40 atoms): 36 to 445 s each on 4 vCPUs (AMD EPYC, Intel Xeon).", "PBE0-D3(BJ) relaxations and vibrations, in the DFT code (40 atoms): 637 s on 16 vCPUs (AMD EPYC).", "single points in four functionals, with PBE0's charges and bond orders, in the DFT code (40 atoms): 330 s on 16 vCPUs (AMD EPYC).", "PBE0-D3(BJ) relaxations and vibrations, in the DFT code (13 atoms): 67 s on 4 vCPUs (AMD EPYC).", "single points in four functionals, with PBE0's charges and bond orders, in the DFT code (13 atoms): 63 s on 4 vCPUs (AMD EPYC).", "PBE0-D3(BJ) relaxations and vibrations, in the DFT code (27 atoms): 251 s on 8 vCPUs (AMD EPYC).", "single points in four functionals, with PBE0's charges and bond orders, in the DFT code (27 atoms): 218 s on 8 vCPUs (AMD EPYC).", "CCSD(T) in a triple-zeta basis, and MP2 in a quadruple-zeta one, in the DFT code, 2 runs (27 to 40 atoms): 80 to 91 s each on one H200.", "CCSD(T) in a triple-zeta basis, and MP2 in a quadruple-zeta one, in the DFT code (13 atoms): 96 s on 16 vCPUs (AMD EPYC).", "PBE0-D3(BJ) single points of the two unrelaxed fragments, in the DFT code (27 atoms): 13 s on 16 vCPUs (AMD EPYC)."]}